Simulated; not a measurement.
{"formula": "Sr4RhTaO8", "space_group": "Cmmm", "property": "Seebeck coefficient against doping and temperature", "of": {"carriers": "holes"}, "method": {"name": "Boltzmann equation at a constant relaxation time, on r²SCAN's bands with spin–orbit coupling", "program": "The DFT code and BoltzTraP2 26.3.1", "known_error": "In our only tests with gaps over 1 eV in r²SCAN, on three oxides and TiCoSb, whose gaps reach 2.2 eV, it fell short of all 14 measured coefficients, typically by a third."}, "notes": ["BoltzTraP2 interpolated the bands from 234 k-points that symmetry leaves distinct, and misses further points near the edges by about 1 meV.", "Each mass is that of one parabolic band with as many holes and the same conductivity or Seebeck coefficient.", "The values without an axis are for grains of all orientations side by side.", "While one sign of carrier conducts, the coefficient depends on how the relaxation time changes with energy, and not on its length. The second set of values has scattering in proportion to the density of states, which in doped crystals missed measurements by more, nearly always falling short, and sometimes had the wrong sign.", "Doping only moves the Fermi level in the static crystal's bands, which is crude at 10²¹ per cm³. Phonon drag and polarons are left out, and whether the crystal can be so doped or so heated isn't calculated.", "The remaining notes are on the crystal's structure and ground state.", "In our tests on compounds of Rh, Ir, Pd, Pt or Au with oxygen or a halogen, the gap in r²SCAN was typically 30 to 50% narrower than HSE06's, which may itself be too wide."], "caution": "Some of these results are doubtful; see the notes after them.", "values": {"net_doping_per_cm3": [1e+18, 1e+19, 1e+20, 1e+21], "seebeck_coefficient_microvolt_per_K": {"300 K": [665, 466, 270, 97], "600 K": [739, 541, 343, 150], "900 K": [784, 586, 388, 193]}, "seebeck_coefficient_with_scattering_by_density_of_states_microvolt_per_K": {"300 K": [622, 424, 225, 36], "600 K": [689, 491, 293, 99], "900 K": [745, 547, 349, 158]}, "seebeck_coefficient_by_axis_microvolt_per_K": {"a": {"300 K": [657, 458, 261, 81], "600 K": [723, 525, 327, 132], "900 K": [770, 572, 374, 179]}, "b": {"300 K": [878, 679, 471, 206], "600 K": [838, 640, 439, 225], "900 K": [838, 640, 441, 236]}, "c": {"300 K": [652, 454, 256, 75], "600 K": [718, 520, 322, 128], "900 K": [767, 569, 371, 177]}}, "conductivity_over_relaxation_time_1e18_per_ohm_m_s": {"300 K": [0.011, 0.11, 1.1, 8.9], "600 K": [0.0074, 0.074, 0.72, 6.1], "900 K": [0.005, 0.05, 0.49, 4.3]}, "conductivity_over_relaxation_time_by_axis_1e18_per_ohm_m_s": {"a": {"300 K": [0.016, 0.16, 1.6, 12], "600 K": [0.0096, 0.096, 0.93, 7.3], "900 K": [0.006, 0.06, 0.59, 5.0]}, "b": {"300 K": [0.0015, 0.015, 0.17, 3.9], "600 K": [0.0034, 0.034, 0.35, 3.9], "900 K": [0.0033, 0.033, 0.33, 3.3]}, "c": {"300 K": [0.016, 0.16, 1.5, 11], "600 K": [0.0092, 0.092, 0.89, 6.9], "900 K": [0.0057, 0.057, 0.56, 4.6]}}, "fermi_level_below_the_valence_band_top_eV": {"300 K": [-0.15, -0.09, -0.02, 0.07], "600 K": [-0.35, -0.23, -0.11, 0.03], "900 K": [-0.58, -0.4, -0.22, -0.03]}, "conductivity_mass_in_electron_masses": {"300 K": [2.5, 2.5, 2.6, 3.2], "600 K": [3.8, 3.8, 3.9, 4.7], "900 K": [5.6, 5.7, 5.7, 6.6]}, "seebeck_mass_in_electron_masses": {"300 K": [3.8, 3.8, 3.7, 3.5], "600 K": [3.3, 3.3, 3.3, 3.1], "900 K": [3.2, 3.2, 3.1, 3.0]}, "highest_power_factor_over_relaxation_time_1e10_W_per_m_K2_s": {"300 K": 10, "600 K": 15, "900 K": 16}, "doping_at_that_power_factor_per_cm3": {"300 K": 4e+20, "600 K": 6e+20, "900 K": 1e+21}, "seebeck_coefficient_at_that_power_factor_microvolt_per_K": {"300 K": 162, "600 K": 188, "900 K": 193}, "gap_of_these_bands_eV": 1.92}, "structure": {"cell": {"a": 5.574, "b": 12.697, "c": 5.568}, "sites": [["Sr", "4i", 0, 0.3524, 0], ["Sr", "4j", 0, 0.1453, 0.5], ["Rh", "2a", 0, 0, 0], ["Ta", "2c", 0.5, 0, 0.5], ["O", "4i", 0, 0.1642, 0], ["O", "4j", 0, 0.34, 0.5], ["O", "8o", 0.2529, 0, 0.2539]], "relaxed_in": "r²SCAN", "starting_structure": "a guess, made by putting other elements into another crystal's structure, and relaxing or resizing it with learned potentials"}, "ground_state": {"method": "r²SCAN", "program": "dft", "energy_above_hull_meV_per_atom": 0, "magnetic_order": "none"}, "notes_on_the_results": {"notes": ["The bands have a gap of 1.92 eV, against a gap of 1.93 eV without spin–orbit coupling.", "Within 0.3 eV of their top, the valence bands have maxima at the zone-boundary point k = (0.5, 0.5, 0.5) (one valley), at the zone-boundary point k = (0, 1, 0) (one valley, 0.05 eV lower), at the zone-boundary point k = (0, 1, 0) (one valley, 0.18 eV lower) and at a point near k = (0.32, 0.99, 0.5) (2 valleys, 0.28 eV lower). Here k is in the reciprocal axes of the conventional cell. Valleys with a barrier of under 15 meV between them count as one.", "The highest power factor is sought among the dopings of 10¹⁷ to 10²¹ per cm³ that give the coefficient the carriers' own sign, and leave the Fermi level within 0.5 eV of the gap. At 900 K it is still rising at one of those limits."]}, "run_times": {"this_property": ["r²SCAN+SOC single point with band energies, 3 runs (14 atoms, 48 k-points): from 29 s (bands at 42 k-points) to 45 s (bands at 99 k-points) on 16 vCPUs (AMD EPYC), summing to 1.9 min.", "BoltzTraP2, band interpolation and Boltzmann transport (14 atoms, 6 bands, 234 irreducible k-points): 4 s on 4 vCPUs (Intel Xeon).", "BoltzTraP2, band interpolation and search for valleys (14 atoms, 6 bands, 234 irreducible k-points): 3 s on 4 vCPUs (Intel Xeon).", "Together these used 31 vCPU-minutes."]}}